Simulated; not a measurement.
{"material": "amorphous SiO₂/largely crystalline HfO₂ with an oxide layer of 75% Sr and 25% Nb", "family": "dipole layers between amorphous silica and largely crystalline hafnia", "design": {"dopant": "Nb", "codopant": "Sr", "share": 75}, "added_cations_1e14_per_cm2": {"Nb": 1.81, "Sr": 5.44}, "method": "Learned potentials made this structure. NEP89 quenched the two films, and PET-MAD relaxed them, and then, with every mass set to 25 u, melted the middle of the stack at 5000 K, held it at 3200 K for 4.5 ps, cooled it to 1400 K in 9 ps and then to 100 K, and relaxed it. r²SCAN at 500 eV (PAW, Γ point, dipole correction) then relaxed it for up to 12 steps, towards 0.12 eV/Å. Atoms tagged 0 stayed where the potentials put them, and those tagged 2 moved as one body. The undoped stacks' and crystalline oxides' values were calculated beforehand in the DFT code, with the same PAW files. A threshold shift is the vacuum step of a blank, which is the same stack with a layer of HfO₂, less this stack's.", "check_against_measurements": "This method missed its check: for six elements, differences between mean shifts were 0.32 V off, where 0.25 was allowed and predicting no change gives 0.44. That supports a large change's direction, and not its size. The other quantities are unchecked. No measured shift was compared for Nb. Measured with Sr alone, in other stacks: the most negative of five caps of unknown dose (Kirsch et al., Applied Physics Letters, 2008), whose shifts were 0.25 to 0.6 V in size (Sivasubramani et al., VLSI Symposium 2007).", "limits": "There is no silicon channel, gate metal or fixed charge, and the layer was put at the interface by hand. The potentials have no explicit long-range electrostatics. PET-MAD's energies favour large dipoles more than r²SCAN's do, so it probably exaggerates differences between layers. The slab's free faces can set its gap. The melt's height is fixed by an assumed volume for each oxide, which the added thickness mostly repeats.", "note": "This is one small glass. Its step scatters from glass to glass by 0.6 to 1.2 V, depending on the layer, so only the mean of many is a prediction. A state's shares are as the DFT code divides it among the atoms, and another division would give other shares.", "zero_of_the_shifts": "The blank only adds HfO₂ to HfO₂, which should shift nothing, yet its vacuum step lies 0.26 ± 0.05 V from that of the stack with no layer, for an unknown cause. So the zero of these shifts is unsure by about that much, and those from the blank were mostly more negative than the measured ones.", "threshold_shift_of_all_cells_V": {"mean": -0.974, "standard_error": 0.083, "cells": 128, "mean_from_the_stack_with_no_layer": -0.709}, "r2SCAN": {"vacuum_step_hafnia_less_silica_eV": -1.139, "slab_gap_eV": 3.352, "highest_filled_state_shares": {"O": 0.94, "Si": 0.04, "Hf": 0.0, "Sr": 0.02, "Nb": 0.01}, "lowest_empty_state_shares": {"O": 0.33, "Si": 0.0, "Hf": 0.1, "Sr": 0.02, "Nb": 0.55}, "threshold_shift_V": -0.479, "largest_force_left_eV_per_angstrom": 0.093, "dopants": {"Nb": {"effective_coordination_number": 4.42, "oxygen_bond_angstrom": 1.92, "share_of_its_oxygens_on_Si": 0.18, "share_of_its_oxygens_on_Hf": 0.45}, "Sr": {"effective_coordination_number": 5.43, "oxygen_bond_angstrom": 2.51, "share_of_its_oxygens_on_Si": 0.42, "share_of_its_oxygens_on_Hf": 0.5}}, "Si_O_Si_bridges": 42, "oxygens_on_one_Si": 12, "O_O_bonds": 0}, "structure_from_the_learned_potentials": {"cell_angstrom": [10.5, 10.5, 30.0], "elements": "O O O O O O Si Si O Si Si O Si Si O O O Si O O O O O Si O Si O O O O O O Si O O Si Si Si O Si O O O O Si O O O Si O O Si Si Si O Si O O O Si O Si O O O Si O O O Si O O O Hf O Hf O O Hf O O O O O Hf Hf O O O O O O Hf O Hf O O O O Hf O O O O O O Hf Hf Hf Hf O O Hf O O O Hf Hf O O O Hf O O O Hf Hf Hf O Hf O O O Hf Hf O O Hf O O O O O Hf O O Sr O Sr O O Nb O Nb O Sr O O Sr O O Sr Sr", "tags": "0100101101011100000011111000011001011101100101010000111000100011111111112112211222121222121121121111222111121211222221222121222221211211121121111111111111111111111", "positions_angstrom": [[6.141, 8.973, 7.768], [7.213, 0.385, 17.549], [9.391, 1.949, 9.528], [10.166, 5.298, 6.722], [0.827, 7.748, 10.335], [6.963, 2.756, 8.88], [8.355, 3.201, 9.616], [1.073, 7.521, 16.963], [1.742, 6.793, 5.95], [4.703, 8.867, 10.924], [8.683, 5.002, 7.328], [8.866, 0.45, 11.584], [8.766, 3.526, 12.665], [4.701, 1.015, 12.204], [5.403, 3.307, 6.923], [3.148, 7.397, 8.127], [1.824, 9.548, 8.451], [3.17, 6.574, 6.722], [3.683, 3.306, 8.9], [4.172, 9.455, 9.517], [6.221, 8.861, 11.535], [8.152, 3.482, 11.173], [0.99, 5.854, 11.971], [3.429, 3.38, 10.536], [4.395, 7.244, 10.797], [0.199, 6.823, 6.472], [8.494, 9.266, 7.044], [4.538, 7.1, 5.994], [6.724, 8.22, 5.473], [3.978, 2.027, 11.201], [2.212, 4.456, 13.741], [7.877, 6.436, 7.107], [0.592, 8.653, 9.038], [1.929, 3.582, 11.106], [10.077, 9.801, 9.521], [9.044, 0.416, 9.973], [0.051, 7.13, 11.644], [6.513, 8.752, 13.178], [7.638, 0.006, 9.282], [7.788, 6.204, 12.211], [5.183, 8.741, 14.055], [3.407, 5.007, 6.974], [8.854, 4.558, 8.901], [10.382, 6.44, 16.836], [5.357, 8.448, 6.411], [8.129, 4.929, 13.253], [4.016, 9.436, 6.753], [6.284, 1.13, 11.837], [8.147, 7.855, 6.262], [7.968, 3.675, 6.643], [6.979, 1.038, 6.935], [7.304, 10.127, 7.756], [5.429, 6.692, 17.401], [5.166, 5.827, 10.403], [7.504, 10.034, 13.576], [4.506, 4.257, 7.889], [0.11, 7.644, 7.874], [5.345, 5.358, 8.803], [7.346, 7.343, 13.301], [3.329, 9.028, 8.201], [9.567, 7.525, 5.494], [6.842, 2.643, 7.27], [10.367, 3.574, 12.767], [0.402, 9.038, 16.862], [4.023, 10.011, 11.923], [7.669, 0.843, 12.61], [4.275, 4.666, 11.088], [2.393, 8.689, 14.087], [6.575, 5.873, 11.184], [1.308, 4.346, 12.435], [9.054, 6.505, 11.27], [4.565, 1.175, 13.805], [10.368, 3.465, 24.525], [3.328, 9.208, 19.193], [10.378, 5.214, 20.834], [10.366, 10.155, 23.0], [5.117, 9.037, 22.713], [6.66, 7.726, 20.293], [5.036, 6.54, 20.424], [5.116, 6.315, 22.514], [5.117, 3.785, 22.704], [6.865, 3.466, 24.523], [2.329, 6.94, 16.192], [8.616, 9.04, 22.707], [5.179, 1.303, 20.411], [6.866, 4.904, 22.994], [10.369, 6.271, 24.465], [10.364, 1.022, 24.477], [3.215, 3.209, 17.07], [1.616, 9.035, 22.708], [1.511, 2.624, 18.942], [1.874, 0.763, 14.495], [1.616, 7.563, 24.097], [3.374, 2.352, 20.555], [3.252, 3.708, 18.976], [8.618, 3.79, 22.711], [10.428, 7.692, 20.452], [8.615, 8.501, 18.999], [6.852, 2.463, 20.749], [6.725, 9.173, 18.657], [5.124, 1.064, 22.516], [8.617, 6.317, 22.511], [3.364, 8.711, 24.527], [5.185, 2.783, 18.892], [3.437, 5.139, 20.739], [3.361, 10.36, 20.904], [6.87, 3.904, 19.25], [1.617, 2.316, 24.102], [8.561, 6.768, 20.332], [5.116, 7.564, 24.1], [3.318, 7.713, 20.582], [1.744, 10.445, 18.925], [10.369, 4.902, 22.994], [3.367, 6.268, 24.469], [1.621, 6.312, 22.511], [10.365, 8.712, 24.524], [3.366, 10.149, 22.999], [10.454, 9.262, 19.007], [6.866, 6.272, 24.468], [6.867, 8.713, 24.526], [8.618, 1.07, 22.516], [1.585, 1.299, 20.479], [1.618, 3.783, 22.707], [8.515, 5.35, 18.904], [3.368, 3.462, 24.524], [3.368, 4.901, 22.994], [8.616, 7.567, 24.096], [5.118, 2.318, 24.098], [3.369, 1.02, 24.468], [8.668, 1.27, 20.454], [1.613, 1.063, 22.519], [3.596, 10.323, 16.386], [4.979, 10.377, 18.929], [6.867, 10.155, 23.001], [10.363, 3.875, 19.199], [10.362, 10.374, 20.861], [5.392, 5.47, 18.612], [8.617, 2.317, 24.103], [9.586, 0.631, 18.584], [10.37, 2.472, 20.767], [6.871, 1.023, 24.476], [9.465, 1.116, 15.767], [7.257, 3.226, 16.985], [1.589, 6.474, 20.344], [6.851, 7.51, 17.35], [1.632, 7.835, 18.604], [10.465, 9.744, 14.329], [10.307, 8.128, 12.814], [5.169, 1.86, 16.485], [4.679, 7.83, 18.381], [8.558, 2.796, 19.1], [8.605, 1.794, 17.175], [8.164, 2.191, 13.403], [3.346, 10.147, 14.539], [6.997, 10.421, 20.623], [8.234, 5.621, 16.321], [6.756, 5.205, 20.86], [1.613, 5.11, 18.835], [1.424, 1.243, 16.813], [5.109, 6.028, 16.026], [10.108, 3.31, 17.191], [1.5, 4.624, 16.031], [3.646, 6.647, 14.18]]}, "structure_after_r2SCAN": {"cell_angstrom": [10.5, 10.5, 30.0], "elements": "O O O O O O Si Si O Si Si O Si Si O O O Si O O O O O Si O Si O O O O O O Si O O Si Si Si O Si O O O O Si O O O Si O O Si Si Si O Si O O O Si O Si O O O Si O O O Si O O O Hf O Hf O O Hf O O O O O Hf Hf O O O O O O Hf O Hf O O O O Hf O O O O O O Hf Hf Hf Hf O O Hf O O O Hf Hf O O O Hf O O O Hf Hf Hf O Hf O O O Hf Hf O O Hf O O O O O Hf O O Sr O Sr O O Nb O Nb O Sr O O Sr O O Sr Sr", "tags": "0100101101011100000011111000011001011101100101010000111000100011111111112112211222121222121121121111222111121211222221222121222221211211121121111111111111111111111", "positions_angstrom": [[6.141, 8.973, 7.768], [7.356, -0.163, 17.371], [9.391, 1.949, 9.528], [10.166, 5.298, 6.722], [0.829, 7.703, 10.304], [6.963, 2.756, 8.88], [8.355, 3.195, 9.604], [1.21, 6.996, 16.735], [1.742, 6.793, 5.95], [4.715, 8.83, 10.9], [8.683, 5.002, 7.328], [8.877, 0.427, 11.579], [8.753, 3.438, 12.633], [4.732, 0.977, 12.213], [5.403, 3.307, 6.923], [3.148, 7.397, 8.127], [1.824, 9.548, 8.451], [3.17, 6.574, 6.722], [3.683, 3.306, 8.9], [4.172, 9.455, 9.517], [6.254, 8.826, 11.441], [8.108, 3.432, 11.16], [0.964, 5.678, 11.818], [3.41, 3.326, 10.518], [4.396, 7.217, 10.778], [0.199, 6.823, 6.472], [8.494, 9.266, 7.044], [4.538, 7.1, 5.994], [6.724, 8.22, 5.473], [4.011, 2.026, 11.248], [2.276, 4.231, 13.532], [7.877, 6.436, 7.107], [0.592, 8.653, 9.038], [1.862, 3.419, 10.956], [10.077, 9.801, 9.521], [9.045, 0.415, 9.972], [0.018, 6.946, 11.512], [6.563, 8.65, 13.072], [7.638, 0.006, 9.282], [7.822, 6.104, 12.136], [5.224, 8.544, 13.918], [3.407, 5.007, 6.974], [8.854, 4.558, 8.901], [10.529, 5.911, 16.616], [5.357, 8.448, 6.411], [8.18, 4.865, 13.221], [4.016, 9.436, 6.753], [6.305, 1.072, 11.803], [8.147, 7.855, 6.262], [7.968, 3.675, 6.643], [6.979, 1.038, 6.935], [7.304, 10.127, 7.756], [5.579, 6.137, 17.154], [5.137, 5.786, 10.403], [7.48, 9.953, 13.534], [4.506, 4.257, 7.889], [0.11, 7.644, 7.874], [5.345, 5.358, 8.803], [7.424, 7.28, 13.181], [3.329, 9.028, 8.201], [9.567, 7.525, 5.494], [6.842, 2.643, 7.27], [10.356, 3.423, 12.707], [0.537, 8.508, 16.655], [4.041, 9.964, 11.918], [7.675, 0.779, 12.606], [4.179, 4.665, 11.074], [2.468, 8.318, 13.832], [6.521, 5.764, 11.222], [1.282, 4.179, 12.299], [9.026, 6.324, 11.092], [4.62, 1.03, 13.809], [10.506, 2.816, 24.292], [3.458, 8.608, 18.969], [10.527, 4.6, 20.618], [10.504, 9.507, 22.766], [5.254, 8.389, 22.479], [6.776, 7.124, 20.059], [5.177, 5.924, 20.196], [5.254, 5.667, 22.28], [5.255, 3.137, 22.47], [7.002, 2.818, 24.289], [2.466, 6.466, 15.937], [8.754, 8.392, 22.474], [5.309, 0.701, 20.188], [7.004, 4.256, 22.76], [10.506, 5.623, 24.232], [10.502, 0.374, 24.243], [3.316, 2.669, 16.882], [1.753, 8.387, 22.475], [1.63, 2.029, 18.761], [1.945, 0.418, 14.285], [1.753, 6.915, 23.864], [3.497, 1.719, 20.357], [3.36, 3.102, 18.803], [8.755, 3.142, 22.478], [10.563, 7.079, 20.213], [8.736, 7.935, 18.802], [6.985, 1.841, 20.517], [6.849, 8.598, 18.433], [5.262, 0.416, 22.282], [8.754, 5.669, 22.277], [3.501, 8.063, 24.294], [5.293, 2.209, 18.695], [3.587, 4.51, 20.498], [3.489, 9.725, 20.682], [6.998, 3.306, 19.019], [1.754, 1.668, 23.868], [8.682, 6.18, 20.11], [5.253, 6.916, 23.866], [3.459, 7.084, 20.338], [1.885, 9.851, 18.702], [10.506, 4.254, 22.76], [3.505, 5.62, 24.236], [1.758, 5.664, 22.278], [10.502, 8.064, 24.291], [3.504, 9.501, 22.766], [10.577, 8.669, 18.784], [7.003, 5.624, 24.235], [7.004, 8.065, 24.292], [8.755, 0.422, 22.283], [1.704, 0.675, 20.263], [1.756, 3.135, 22.474], [8.662, 4.781, 18.689], [3.505, 2.814, 24.291], [3.505, 4.253, 22.761], [8.753, 6.919, 23.862], [5.256, 1.67, 23.865], [3.507, 0.372, 24.235], [8.794, 0.658, 20.229], [1.75, 0.415, 22.285], [3.659, 9.888, 16.142], [5.104, 9.783, 18.711], [7.004, 9.507, 22.767], [10.49, 3.275, 19.002], [10.496, 9.75, 20.63], [5.575, 4.914, 18.355], [8.754, 1.669, 23.869], [9.744, 0.063, 18.353], [10.488, 1.85, 20.568], [7.008, 0.374, 24.243], [9.517, 0.654, 15.517], [7.38, 2.694, 16.832], [1.72, 5.873, 20.113], [7.005, 6.953, 17.115], [1.76, 7.248, 18.373], [10.578, 9.352, 14.247], [10.169, 7.854, 12.721], [5.272, 1.382, 16.264], [4.804, 7.26, 18.111], [8.696, 2.216, 18.907], [8.715, 1.25, 16.986], [8.119, 2.143, 13.407], [3.405, 9.789, 14.302], [7.13, 9.799, 20.403], [8.391, 5.074, 16.133], [6.89, 4.594, 20.634], [1.745, 4.523, 18.608], [1.534, 0.737, 16.648], [5.25, 5.516, 15.757], [10.247, 2.759, 16.996], [1.662, 4.122, 15.837], [3.779, 6.284, 13.947]]}, "run_times": ["melt and quench of 2 cells with the learned potential PET-MAD, 64 runs (163 atoms): 3,030 to 8,620 s each on 4 vCPUs (AMD EPYC, Intel Xeon).", "r²SCAN relaxation, 128 runs (163 atoms): 146 to 1,236 s each on 16 vCPUs (AMD EPYC, Intel Xeon).", "HSE06 single point, 4 runs (163 atoms): 432 to 804 s each on 16 vCPUs (AMD EPYC)."]}